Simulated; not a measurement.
{"formula": "V2GeC", "space_group": "P6_3/mmc", "property": "magnetic order and moments", "units": {"net spin moment": "μB per formula unit"}, "notes": ["A ground state's magnetic order is among collinear orders.", "A ground state's net spin moment is of the spins alone.", "A hybrid's magnetic order is among a few collinear orders from r²SCAN's search.", "The starting structure is a calculated one from the Materials Project, with 8 atoms in the primitive cell.", "Each ground state has the lowest of a few collinear magnetic orders, which needn't be the real crystal's.", "A method without structure_from relaxed the crystal itself. Its time sums all of its runs on this crystal, with any search of magnetic orders. A method with structure_from starts from that ground state, whose runs its time leaves out, and so does one with relaxed_again_from, which then relaxes the crystal by its own method. Runs on elements and free atoms, which many crystals share, are mostly left out too. Machines differ, so like runs' times can differ severalfold. K-points are counted before symmetry."], "calculated": {"the local density approximation": [{"method": "LDA", "program": "our DFT code", "values": {"magnetic order": "none", "net spin moment": 0.0}, "vCPU_hours": 0.083, "longest_run": "Our DFT code, LDA single point (16 atoms, 216 k-points, spin-polarised, light settings): 11 s on 4 vCPUs (AMD EPYC)"}], "GGAs": [{"method": "AM05", "program": "VASP 6.6.1", "values": {"magnetic order": "none", "net spin moment": 0.0}}, {"method": "BLYP", "program": "our DFT code", "values": {"magnetic order": "none", "net spin moment": 0.0}, "vCPU_hours": 0.088, "longest_run": "Our DFT code, BLYP single point (16 atoms, 216 k-points, spin-polarised, light settings): 17 s on 4 vCPUs (AMD EPYC)"}, {"method": "PBE", "program": "our DFT code", "values": {"magnetic order": "none", "net spin moment": 0.0}, "vCPU_hours": 0.091, "longest_run": "Our DFT code, PBE single point (16 atoms, 216 k-points, spin-polarised, light settings): 12 s on 4 vCPUs (AMD EPYC)"}, {"method": "PBEsol", "program": "our DFT code", "values": {"magnetic order": "none", "net spin moment": 0.0}, "vCPU_hours": 0.073, "longest_run": "Our DFT code, PBEsol single point (16 atoms, 216 k-points, spin-polarised, light settings): 8 s on 4 vCPUs (AMD EPYC)"}, {"method": "revPBE", "program": "our DFT code", "values": {"magnetic order": "none", "net spin moment": 0.0}, "vCPU_hours": 0.078, "longest_run": "Our DFT code, revPBE single point (16 atoms, 216 k-points, spin-polarised, light settings): 9 s on 4 vCPUs (AMD EPYC)"}, {"method": "RPBE", "program": "our DFT code", "values": {"magnetic order": "none", "net spin moment": 0.0}, "vCPU_hours": 0.078, "longest_run": "Our DFT code, RPBE single point (16 atoms, 216 k-points, spin-polarised, light settings): 8 s on 4 vCPUs (AMD EPYC)"}], "GGAs with dispersion forces": [{"method": "BEEF-vdW", "program": "VASP 6.6.1", "values": {"magnetic order": "none", "net spin moment": 0.0}}, {"method": "optB86b-vdW", "program": "VASP 6.6.1", "values": {"magnetic order": "none", "net spin moment": 0.0}}, {"method": "optB88-vdW", "program": "VASP 6.6.1", "values": {"magnetic order": "none", "net spin moment": 0.0}}, {"method": "PBE+D3", "program": "our DFT code", "values": {"magnetic order": "none", "net spin moment": 0.0}, "vCPU_hours": 0.079, "longest_run": "Our DFT code, PBE+D3 single point (16 atoms, 216 k-points, spin-polarised, light settings): 8 s on 4 vCPUs (AMD EPYC)"}, {"method": "rev-vdW-DF2", "program": "VASP 6.6.1", "values": {"magnetic order": "none", "net spin moment": 0.0}}, {"method": "revPBE+D3", "program": "our DFT code", "values": {"magnetic order": "none", "net spin moment": 0.0}, "vCPU_hours": 0.072, "longest_run": "Our DFT code, revPBE+D3 single point (16 atoms, 216 k-points, spin-polarised, light settings): 8 s on 4 vCPUs (AMD EPYC)"}, {"method": "rVV10", "program": "VASP 6.6.1", "values": {"magnetic order": "none", "net spin moment": 0.0}}, {"method": "vdW-DF-cx", "program": "VASP 6.6.1", "values": {"magnetic order": "none", "net spin moment": 0.0}}, {"method": "vdW-DF2", "program": "VASP 6.6.1", "values": {"magnetic order": "none", "net spin moment": 0.0}}, {"method": "vdW-DF3-opt2", "program": "VASP 6.6.1", "values": {"magnetic order": "none", "net spin moment": 0.0}}], "meta-GGAs": [{"method": "LAK", "program": "VASP 6.6.1", "values": {"magnetic order": "none", "net spin moment": 0.0}}, {"method": "MS2", "program": "VASP 6.6.1", "values": {"magnetic order": "none", "net spin moment": 0.0}}, {"method": "OFR2", "program": "VASP 6.6.1", "values": {"magnetic order": "none", "net spin moment": 0.0}}, {"method": "revTPSS", "program": "VASP 6.6.1", "values": {"magnetic order": "none", "net spin moment": 0.0}}, {"method": "r²SCAN", "program": "our DFT code", "values": {"magnetic order": "none", "net spin moment": 0.0}, "vCPU_hours": 0.15, "longest_run": "Our DFT code, r²SCAN single point (8 atoms, 432 k-points, spin-polarised, light settings): 15 s on 4 vCPUs (Intel Xeon Platinum 8259CL)"}, {"method": "r²SCAN", "program": "VASP 6.6.1", "values": {"magnetic order": "none", "net spin moment": 0.0}}, {"method": "r²SCAN+D3", "program": "our DFT code", "values": {"magnetic order": "none", "net spin moment": 0.0}, "vCPU_hours": 0.15, "longest_run": "Our DFT code, r²SCAN+D3 single point (8 atoms, 432 k-points, spin-polarised, light settings): 14 s on 4 vCPUs (AMD EPYC)"}, {"method": "r²SCAN+D4", "program": "our DFT code", "values": {"magnetic order": "none", "net spin moment": 0.0}, "vCPU_hours": 0.14, "longest_run": "Our DFT code, r²SCAN+D4 single point (8 atoms, 432 k-points, spin-polarised, light settings): 10 s on 4 vCPUs (AMD EPYC)"}, {"method": "r²SCAN+rVV10", "program": "our DFT code", "values": {"magnetic order": "none", "net spin moment": 0.0}, "vCPU_hours": 0.17, "longest_run": "Our DFT code, r²SCAN+rVV10 single point (8 atoms, 432 k-points, spin-polarised, light settings): 14 s on 4 vCPUs (AMD EPYC)"}, {"method": "r²SCAN-L", "program": "VASP 6.6.1", "values": {"magnetic order": "none", "net spin moment": 0.0}}, {"method": "SCAN", "program": "VASP 6.6.1", "values": {"magnetic order": "none", "net spin moment": 0.0}}], "hybrid functionals": [{"method": "HSE06", "program": "our DFT code", "qualified_as": {"magnetic order": "with moments that are too faint to trust"}, "values": {"magnetic order": "ferromagnetic", "net spin moment": 0.17}, "vCPU_hours": 1.9, "longest_run": "Our DFT code, HSE06 relaxation (8 atoms, 128 k-points, spin-polarised, 5 steps): 2.2 min on 16 vCPUs (AMD EPYC)"}, {"method": "HSE06+D3", "program": "our DFT code", "values": {"magnetic order": "none", "net spin moment": 0.0}, "vCPU_hours": 2.5, "longest_run": "Our DFT code, HSE06+D3 relaxation (8 atoms, 162 k-points, 5 steps): 4.3 min on 16 vCPUs (Intel Xeon)"}, {"method": "HSEsol", "program": "our DFT code", "values": {"magnetic order": "none", "net spin moment": 0.0}, "vCPU_hours": 2.7, "longest_run": "Our DFT code, HSEsol relaxation (8 atoms, 128 k-points, spin-polarised, 5 steps): 4.3 min on 16 vCPUs (AMD EPYC)"}, {"method": "PBE0", "program": "our DFT code", "values": {"magnetic order": "none", "net spin moment": 0.0}, "vCPU_hours": 1.2, "longest_run": "Our DFT code, PBE0 single point (8 atoms, 128 k-points, spin-polarised): 98 s on 16 vCPUs (AMD EPYC)"}, {"method": "r²SCAN0", "program": "our DFT code", "values": {"magnetic order": "none", "net spin moment": 0.0}, "vCPU_hours": 15, "longest_run": "Our DFT code, r²SCAN0 single point (8 atoms, 363 k-points, spin-polarised): 14 min on 16 vCPUs (Intel Xeon)", "notes_on_the_results": {"notes": ["Our DFT code warns that on 363 points the held run is probably on a saddle, so a held moment may lie lower there than is given.", "Our DFT code warns that on 243 and on 363 points the run without spin is probably on a saddle, so the state without moments may lie lower there than is given."]}}]}, "without_a_value": [{"methods": ["PBE+U in our DFT code"], "why": "Our set-up doesn't run it: PBE+U's Hubbard U and elements' energies were fitted to oxides, and don't hold in an alloy."}, {"methods": ["B3LYP in our DFT code", "r²SCANh in our DFT code"], "why": "It gave no result. The electrons did not reach self-consistency."}]}